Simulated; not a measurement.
{"formula": "KHoMo2O8", "space_group": "Pbcn", "property": "refractive index and optical absorption", "method": {"name": "r²SCAN by independent particles, moved to HSE06's gap, without excitons, local fields, phonons or spin–orbit coupling", "program": "our DFT code", "known_error": "We have no test with 4f electrons held in the core, and in our tests on 54 other crystals with direct gaps over 1.2 eV, it missed the refractive index measured below the gap by 3% on average."}, "notes": ["The 4f electrons of Ho are held in the core, so every transition from or to them is missing, and the real crystal can absorb light below these onsets.", "The onsets share the error of HSE06's gap. In our tests on 35 oxides of early transition metals to which it gave over 4 eV, HSE06's gap was always wider than the measured one, mostly an edge of absorption, by 1.0 eV on average.", "The remaining notes are on the crystal's structure and ground state.", "Ho is calculated as trivalent, with its 4f electrons held in the core, so their moment and levels are left out. Its PAW file is pslibrary's, regenerated with an added f projector that was set by agreement with VASP.", "The gap in r²SCAN is usually too narrow, but the 4f levels that are left out, above all Pr's and Tb's, can really lie inside a wide gap, and make the real one narrower still."], "values": {"refractive_index_at_long_wavelengths": 1.95, "electronic_permittivity": 3.79, "refractive_index_at_589_nm": 1.99, "refractive_index_at_589_nm_by_polarisation": {"along a": 2.0, "along b": 2.0, "along c": 1.98}, "birefringence_at_long_wavelengths": 0.017, "birefringence_at_589_nm": 0.015, "abbe_number": 29, "onset_of_direct_absorption_at_1_per_μm_eV": 5.23, "onset_above_band_gap_eV": 0.23, "onset_of_direct_absorption_at_10_per_μm_eV": 5.46, "direct_absorption_at_589_nm_per_μm": 0, "efficiency_of_an_ideal_solar_cell_0.5_μm_thick_by_direct_absorption_percent": 0.0}, "structure": {"cell": {"a": 5.051, "b": 18.517, "c": 7.89}, "sites": [["K", "4c", 0, 0.2258, 0.25], ["Ho", "4c", 0, 0.996, 0.25], ["Mo", "8d", 0.0206, 0.3997, 0.5102], ["O", "8d", 0.1065, 0.3134, 0.9839], ["O", "8d", 0.233, 0.403, 0.3325], ["O", "8d", 0.2414, 0.4073, 0.6863], ["O", "8d", 0.2486, 0.0342, 0.503]], "relaxed_in": "r²SCAN", "starting_structure": "a measured one from the Crystallography Open Database"}, "ground_state": {"method": "r²SCAN", "program": "our DFT code", "energy_above_hull_meV_per_atom": 0, "magnetic_order_without_4f_moments": "none"}, "notes_on_the_results": {"notes": ["Every transition is moved up by 1.07 eV, which makes the least direct gap 4.99 eV, as in HSE06. That is also its band gap.", "The transition across r²SCAN's least direct gap, at Γ, is forbidden or nearly so: its Kane energy 2|p|²/m is under 0.01 eV. The first transition at that point whose mean Kane energy is 1 eV or more lies 0.51 eV higher.", "Some polarisation reaches 1 per μm at 5.16 eV, and at 5.32 eV all of them do, a spread of 0.15 eV. By axis, it is first reached at 5.16 eV along a, 5.32 eV along b and 5.28 eV along c.", "Up to 12 eV, the mean ε₂, smoothed by 0.1 eV, has peaks of 6.7 at 6.1 eV and 5.9 at 9.2 eV."]}, "run_times": {"this_property": ["Our DFT code, HSE06 single point with band energies (48 atoms, 8 k-points, bands at 5 k-points): 2.5 min on 32 vCPUs (AMD EPYC).", "Our DFT code, r²SCAN single point with independent-particle optics (48 atoms, 24 k-points, 12-point k-mesh for the optics, 405 bands, k·p interpolation between the k-points): 75 s on 16 vCPUs (AMD EPYC).", "Our DFT code, r²SCAN single point with independent-particle optics (48 atoms, 24 k-points, 1 k-point for the optics, 146 empty bands): 39 s on 16 vCPUs (AMD EPYC).", "Together these used 1.8 vCPU-hours."]}}